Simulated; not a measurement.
{"formula": "Zr2Ni", "space_group": "I4/mcm", "property": "the elastic constants, and the bulk, shear and Young's moduli", "method": {"name": "small strains, starting from the crystal as relaxed in vdW-DF2", "program": "VASP 6.6.1", "run_in": "vdW-DF2", "as_run": ["VASP strained the relaxed crystal, in vdW-DF2."], "in_general": "The cell is strained slightly along each independent direction, its atoms are relaxed, and the elastic constants are read from the stresses, in the ground state's own method and magnetic order. The moduli are Hill's means for a dense polycrystal at 0 K. They say how a perfect crystal gives at first, and nothing of when it yields or breaks. Our DFT code, VASP or ABINIT gives the forces and stresses, and our own scripts fit the constants to them. Outside our DFT code they also relax the atoms, and they correct VASP's stress for its cutoff."}, "notes": ["VASP strained the relaxed crystal, in vdW-DF2."], "caution": "Some of these results are doubtful; see the notes after them.", "values": {"bulk_modulus_in_GPa": 109, "shear_modulus_in_GPa": 15, "Young's_modulus_in_GPa": 44}, "structure": {"cell": {"a": 6.612, "c": 5.383}, "sites": [["Zr", "8h", 0.1629, 0.6629, 0], ["Ni", "4a", 0, 0, 0.25]], "relaxed_in": "vdW-DF2", "starting_structure": "a measured one from the Crystallography Open Database"}, "notes_on_the_results": {"notes": ["Elastic constants in GPa (atoms relaxed under strains of about 2%, x along a and y in the plane of a and b): C₁₁ = 143, C₁₂ = 115, C₁₃ = 84.4, C₃₃ = 137, C₄₄ = 18.6, C₆₆ = 5.5.", "A polycrystal, by Hill's mean: bulk modulus 109 GPa, shear modulus 15.3 GPa, Young's modulus 43.8 GPa, Poisson's ratio 0.43. The crystal is so anisotropic that the mean is only a rough guide, since Reuss's and Voigt's bounds put the shear modulus between 12.7 and 17.8 GPa."]}, "run_times": {"this_calculation": ["The learned potential PET-OMat, finite-difference Hessian to precondition DFT's relaxation, 4 runs (6 atoms): 8 to 9 s each on 4 vCPUs (AMD EPYC), summing to 35 s.", "VASP, vdW-DF2 relaxation in a fixed cell for the elastic constants, 4 runs (6 atoms, 13×13×13 k-mesh): from 14 min to 46 min (both of those: 3 steps) on 16 vCPUs (AMD EPYC), summing to 1.9 h.", "Together these used 30 vCPU-hours."]}}